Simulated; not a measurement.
{"film": "amorphous In–Zn oxide (In:Zn = 5:1)", "defect": "an oxygen vacancy", "method": "Plane-wave PAW DFT in VASP 6.6.1, with the potentials In_d, Ga_d_GW, Zn, O and H, at 450 eV, in a periodic amorphous cell of about 72 metal atoms, made self-consistent at the one k-point (¼, ¼, ¼). Each run begins with a rough one in PBEsol, which in a charged cell gives a BRMIX warning, as it starts from neutral atoms. Every run is a single point at a structure that r²SCAN relaxed in our DFT code, in a cell that a learned potential had quenched. A defect's structure is a minimum from a search about one site. It needn't be the lowest there, nor its charge the stable one. The cell has one defect for about 100 O, and a uniform background cancels any charge. Its O are matched to the perfect film's by the least movement, which also names any vacant site, and a distance from the defect is from the nearest of that site and its H. r²SCAN and LAK are meta-GGAs, and HSE06 is a screened hybrid. A shift is a core electron's binding energy, as XPS sees it, less its element's mean in the perfect cell. An initial-state shift has no hole, and is that of the depth of r²SCAN's 1s level, for the metals too. A shift with the hole comes from the cost in total energy of taking an electron from one atom's O 1s, In 3d, Ga 2p or Zn 2p shell and out of the cell, while the valence electrons relax, without spin, and the atoms and the other core electrons are held. That cost less the 1s level's depth is set against its mean over eight O, or two atoms of that metal, drawn at random from the perfect cell, and the difference is added to the initial-state shift. A defect's cell is aligned with the perfect one on the levels of the half of the atoms that lie furthest from the defect. The atoms described are any hydroxyl's O, the nearest metal to any H on metal and, where electrons are trapped, the nearby metal or pair of metals whose spheres gain most s electrons in r²SCAN. Beside an H, those must also match the metals that hold the electrons in our DFT code. If that leaves no O or no metal, the most changed one is added, which is that within 4 Å whose 1s level the defect moves most, up or down. In, Ga and Zn count as bonded to O within 2.65, 2.35 and 2.5 Å, and to H within 2.45, 2.2 and 2.25, and H to O within 1.3.", "film's_making": "The film is modelled by 7 cubic, periodic and stoichiometric cells of 174 atoms, with no surface and no hydrogen of their own. A learned potential cooled each from a melt, at 30 K/ps from 1,900 to 700 K, at no pressure. Most compositions were cooled more slowly, but those like this one then tend to crystallise. 1 more of this film's cells was dropped for beginning to crystallise. r²SCAN relaxed the cells to zero pressure, though a cube keeps a shear stress of about 1 GPa, and aged them: it put a vacancy (neutral, and +2) or a proton at each O, or a hydride beside each metal atom, relaxed, undid that and relaxed again, and kept any form that was over 0.04 eV lower with no O–O or metal–metal bond. A wider search can still find lower ones. A sputtered or ALD film isn't made so, and its structure may differ.", "known_errors": "An initial-state shift can have the wrong sign beside a defect: in our first 450 or so defects, r²SCAN's hole added 0.4 to 1.0 eV at a hydroxyl, and took 0.3 to 1.0 eV from a metal with trapped electrons, 0.2 ± 0.1 from a hydride's metal and 0.1 ± 0.2 from an O beside a vacancy. Beside a charged defect that was alone, with no free carriers, the shifts would be roughly 0.2 eV higher for each positive charge and lower for each negative one, which can be 100% of them, and that isn't added. The few drawn atoms leave the zero of the shifts with a hole unsure by about 0.04 eV, or 8% of a shift of 0.5 eV. In five defects' cells, a cutoff of 600 eV or four k-points moved r²SCAN's shifts by at most 0.01 eV, or 2% of their mean size. Between gases, such shifts were within about 5% of those of PySCF with all electrons, though each metal had only two or three gases. No larger cell was tried, and no second code has repeated a film.", "lab_check": "Against hydroxyls' measured O 1s shifts in eight crystalline hydroxides and oxyhydroxides, r²SCAN's were 14% (0.16 eV) off on average, mostly too small, which passes our bar of 25%. LAK's and HSE06's were 12% off. In amorphous InGaZnO₄, ZnGa₂O₄ and ZnAl₂O₄, seven separations of O 1s from a metal's line, less the same in that metal's own oxide, were 92% (0.23 eV) off in r²SCAN, which misses that bar, though the sources themselves scatter by 0.1 to 0.3 eV. The shifts of metal–metal bonds in GaSe and InSe had the right sign and were 33% too small, but are too few for a test. No shift at a vacancy or a hydride was checked.", "series": "XPS shifts: oxygen vacancies in amorphous In–Zn oxide (In:Zn = 5:1)", "cell": {"name": "cell 5, site 153", "atoms_with_no_defect": "In60 Zn12 O102", "side_Å": 13.24, "film's_density_g/cm³": 6.63}, "charge": "+2", "metals_about_the_vacant_site_in_the_perfect_film": "In3", "atoms_within_4_Å_of_the_defect_or_described_below,_by_their_numbers_in_this_cell,_xyz_in_Å": "the vacant site: 0.00 0.00 0.00; O 126: -0.38 1.05 1.95; O 129: -1.31 0.47 -1.95; In 29: 0.60 1.48 -1.88; In 42: -2.59 0.46 -0.15; In 44: 1.51 -2.13 0.39; O 95: 0.38 -2.47 -1.40; O 172: 2.46 1.26 -0.95; O 158: -0.11 -2.69 1.54; O 109: 2.28 -0.48 2.06; O 169: -2.93 -1.56 0.30; O 153: 1.40 -0.19 -3.03; O 128: 0.05 3.27 -0.87; In 12: -0.28 -1.46 -3.06; In 18: -0.95 2.96 1.47; O 144: -2.46 2.54 0.06; O 156: 3.36 -1.29 -0.28; In 1: 3.52 0.64 0.71; In 45: -1.75 0.07 3.23; In 53: 1.36 0.89 3.34; O 103: -3.37 0.58 1.83", "atoms": [{"line": "O 1s of atom 129", "is": "the most changed O within 4 Å", "neighbours_(and_how_many_O_each_metal_has)": "In at 2.17 Å (5 O), In at 2.20 Å (5 O), In at 2.29 Å (5 O), In at 2.45 Å (5 O)", "from_the_defect_Å": 2.4, "in_the_perfect_film": "In at 2.18 Å (6 O), In at 2.23 Å (5 O), In at 2.28 Å (6 O), In at 2.29 Å (6 O)", "moved_from_there_Å": 0.36, "initial-state_shift_in_r²SCAN_eV": 0.98, "of_which_the_change_from_the_perfect_film_eV": 0.69, "shift_with_the_hole_eV": {"r²SCAN": 0.72, "LAK": 0.76, "HSE06": 0.77}}, {"line": "In 3d of atom 29", "is": "the most changed metal within 4 Å", "neighbours": "O at 2.08, 2.09, 2.12, 2.17 and 2.19 Å; nearest metal Zn at 3.26 Å", "from_the_defect_Å": 2.47, "in_the_perfect_film": "O at 2.13, 2.16, 2.17, 2.20, 2.20 and 2.28 Å; nearest metal In at 3.18 Å", "moved_from_there_Å": 0.33, "initial-state_shift_in_r²SCAN_eV": 0.25, "of_which_the_change_from_the_perfect_film_eV": 0.52, "shift_with_the_hole_eV": {"r²SCAN": 0.26, "LAK": 0.24, "HSE06": 0.29}}], "other_atoms_within_4_Å": {"columns": "the atom (and its neighbours), its distance from the defect in Å, its initial-state shift in r²SCAN, and the change in that from the perfect film, in eV", "rows": ["O 126 (In3) 2.24 0.32 0.49", "In 42 (5 O, was 6 O) 2.63 0.69 0.43", "In 44 (5 O, was 6 O) 2.64 0.60 0.47", "O 95 (In3) 2.86 0.14 0.36", "O 172 (In4) 2.92 0.22 0.22", "O 158 (In3) 3.10 -0.15 0.18", "O 109 (In3Zn) 3.11 0.68 0.35", "O 169 (In3Zn) 3.33 0.28 0.14", "O 153 (In4) 3.35 0.26 0.31", "O 128 (In3Zn) 3.39 0.59 0.20", "In 12 (5 O) 3.40 0.42 0.22", "In 18 (5 O) 3.44 0.01 0.12", "O 144 (In4) 3.53 0.47 0.21", "O 156 (In4) 3.61 0.59 0.41", "In 1 (5 O, was 4 O) 3.65 0.79 0.08", "In 45 (5 O) 3.67 -0.06 0.27", "In 53 (5 O) 3.72 0.27 0.37", "O 103 (In3Zn) 3.88 -0.05 0.19"]}, "initial-state_shifts_in_r²SCAN_of_the_cell's_101_O": {"mean_change_from_the_perfect_film_of_the_12_within_4_Å_eV": 0.31, "greatest_eV": {"here": 0.98, "at_the_same_sites_in_the_perfect_film": 0.92}, "number_over_+0.8_eV": {"here": 2, "at_the_same_sites_in_the_perfect_film": 1}}, "rough_addition_to_the_shifts_beside_the_defect_if_it_were_alone,_with_no_background_or_free_carriers,_as_a_point_charge_in_the_film's_calculated_static_permittivity_eV": 0.33, "mean_seconds_for_one_hole_on_16_vCPUs,_with_the_last_two_starting_from_r²SCAN's_orbitals": {"the start in PBEsol": 212, "r²SCAN": 308, "LAK": 439, "HSE06": 2504}, "run_times": ["r²SCAN ground state, with core levels and field gradients, in VASP, 2 runs (173 to 174 atoms): 475 to 569 s each on 16 vCPUs (AMD EPYC).", "single points with a core hole in r²SCAN, then LAK, then HSE06, in VASP, 2 runs (173 atoms): 2,993 to 3,936 s each on 16 vCPUs (AMD EPYC).", "LAK ground state, with core levels and field gradients, in VASP (173 atoms): 462 s on 16 vCPUs (AMD EPYC).", "HSE06 ground state, with core levels and field gradients, in VASP (173 atoms): 2,324 s on 16 vCPUs (AMD EPYC)."]}